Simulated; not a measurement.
{"formula": "Ra2AuInO4", "space_group": "P4/mmm", "property": "electric field gradients and quadrupole couplings", "method": {"name": "r²SCAN", "program": "dft", "known_error": "These runs use's own PAW data, which differ from the ground state's."}, "notes": ["The gradients are for atoms at rest. Vzz is the tensor's principal value of largest size. A coupling is the size of eQVzz/h, for the isotope's tabulated quadrupole moment Q (Stone, IAEA, INDC(NDS)-0833, 2021). A site's number counts its element's sites in the structure's order.", "Spin–orbit coupling is left out, which can move the gradients at and beside Au and In. In our tests it moved some heavy elements' by next to nothing, and Bi's in Bi₂Se₃ by over half.", "We haven't compared a gradient at Ra with measurement, so the known error doesn't cover it.", "The remaining notes are on the crystal's structure and ground state.", "Nearly all the compounds of Ra from which the hull is built are copies of like elements' compounds, so a missing competing phase is likelier than usual.", "The gap of an oxide of Zn, Cd, In or tetravalent Sn in r²SCAN is often half the real one."], "values": {"sites": {"Ra": {"Vzz_1e21_V_per_m2": 28.2, "asymmetry": 0.0}, "Au": {"Vzz_1e21_V_per_m2": -51.0, "asymmetry": 0.0, "Vzz_axis": "along c (towards a neighbouring O)", "isotope": "197Au", "quadrupole_coupling_size_MHz": 675, "highest_NQR_line_MHz": 338}, "In": {"Vzz_1e21_V_per_m2": 17.1, "asymmetry": 0.0, "isotope": "115In", "quadrupole_coupling_size_MHz": 320, "highest_NQR_line_MHz": 53.3}, "O1": {"Vzz_1e21_V_per_m2": 7.54, "asymmetry": 0.05, "isotope": "17O", "quadrupole_coupling_size_MHz": 4.67, "highest_NQR_line_MHz": 1.4}, "O2": {"Vzz_1e21_V_per_m2": 12.7, "asymmetry": 0.0, "isotope": "17O", "quadrupole_coupling_size_MHz": 7.87, "highest_NQR_line_MHz": 2.36}}}, "structure": {"cell": {"a": 4.221, "c": 8.567}, "sites": [["Ra", "2g", 0, 0, 0.2691], ["Au", "1c", 0.5, 0.5, 0], ["In", "1d", 0.5, 0.5, 0.5], ["O", "2e", 0, 0.5, 0.5], ["O", "2h", 0.5, 0.5, 0.234]], "relaxed_in": "r²SCAN", "starting_structure": "a guess, made by putting other elements into another crystal's structure, with its cell estimated from like compounds, by learned potentials and a fit to DFT's volumes"}, "ground_state": {"method": "r²SCAN", "program": "dft", "energy_above_hull_meV_per_atom": 0, "magnetic_order": "none"}, "notes_on_the_results": {"notes": ["By Löwdin's projections in the DFT code, Au's d orbitals hold 9.46 electrons, and dxy + dx²−y² − (dxz + dyz)/2 − dz² is +0.42, with z along the axis of Vzz. These counts move charge from anions to cations, so they compare only between sites with like neighbours, and to about 0.03 electron. A positive imbalance makes Vzz more positive, but uneven p orbitals, which aren't counted, often outweigh it.", "The gradient at Au is less sure than the known error says. Those of linear gold(I) were 11 to 38% too small, and those of square-planar gold(III) up to 1.9 mm/s off, most of all where the measured one is near zero."]}, "run_times": {"this_property": ["r²SCAN single point with electric field gradients (8 atoms, 294 k-points): 14 s on 4 vCPUs (Intel Xeon).", "r²SCAN single point (8 atoms, 294 k-points): 19 s on 4 vCPUs (Intel Xeon).", "Together these used 2.2 vCPU-minutes."]}}